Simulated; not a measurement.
{"formula": "LiMg2ReN4", "space_group": "Pmn2_1", "property": "relaxed structure and formation energy", "method": {"name": "r²SCAN", "program": "dft", "known_error": "On compounds other than oxides and halides in our tests, it missed measured formation enthalpies by 0.06 eV per atom and volumes by 1.6% on average. Its competing phases and elements may have used any of our builds. Put on one zero, their energies agreed within 0.13 meV per atom in nine of ten, but about one magnetic run in fifty ended in another state."}, "notes": ["A learned potential took the relaxation's first steps, and DFT finished it. No distortion of lower symmetry was looked for, except any that an order of spins or orbitals brings, so the crystal may be unstable against one.", "The values with spin–orbit coupling rest on a further run, with no atom moved. All the others leave it out.", "The hull is built from a list of measured and predicted phases of these elements, in the same method. Most of those were relaxed by a learned potential and then loosely by DFT, which in a few left the potential's cell as it was.", "In our tests the cohesive energies of 22 transition metals missed by 0.4 eV per atom on average, and a compound carries its elements' errors in proportion.", "A label such as N1 counts that element's sites, in the structure's order.", "The formation energy is relative to bcc Li, hcp Mg, hcp Re and N₂ molecules.", "Our list of phases has no other structure of this formula, so none was compared.", "The gap in r²SCAN is typically 20 to 30% too narrow, by our tests."], "structure": {"cell": {"a": 6.767, "b": 5.693, "c": 5.24}, "sites": [["Li", "2a", 0, 0.1583, 0], ["Mg", "4b", 0.2468, 0.3258, 0.4978], ["Re", "2a", 0, 0.8266, 0.4896], ["N", "2a", 0, 0.1307, 0.593], ["N", "2a", 0, 0.8174, 0.1457], ["N", "4b", 0.2212, 0.6777, 0.6002]], "relaxed_in": "r²SCAN", "before_relaxation": {"source": "a calculated one from the Alexandria database", "space_group": "Pmn2_1", "cell": {"a": 6.825, "b": 5.744, "c": 5.303}, "sites": [["Li", "2a", 0, 0.1579, 0], ["Mg", "4b", 0.2468, 0.3259, 0.4964], ["Re", "2a", 0, 0.826, 0.4892], ["N", "2a", 0, 0.1313, 0.5926], ["N", "2a", 0, 0.8161, 0.1454], ["N", "4b", 0.2218, 0.677, 0.6006]]}}, "values": {"formation_energy_eV_per_atom": -0.83, "energy_above_hull_meV_per_atom": 0, "cohesive_energy_eV_per_atom": 4.79, "band_gap_eV": 3.19, "gap_is_direct": false, "least_direct_gap_eV": 3.25, "density_g_per_cm3": 4.9, "volume_Å3_per_atom": 12.61, "magnetic_order": "none", "formation_energy_with_spin_orbit_eV_per_atom": -0.821, "band_gap_with_spin_orbit_eV": 3.17, "least_direct_gap_with_spin_orbit_eV": 3.2, "dimensions_of_bonding": 3, "is_polar": true, "nearest_neighbours_Å": {"Re–N": 1.8, "Mg–N": 2.05, "Li–N": 2.09}, "neighbours": {"Li": "4 N (1 at 2.09, 1 at 2.14 and 2 at 2.17 Å) [LiN₄ tetrahedron, angles 106 to 121°]", "Mg": "4 N at 2.05 to 2.09 Å [MgN₄ tetrahedron, angles 106 to 113°]", "Re": "4 N (1 at 1.80, 1 at 1.81 and 2 at 1.82 Å) [ReN₄ tetrahedron]", "N1": "1 Re at 1.81 Å, 2 Mg at 2.07 Å and 1 Li at 2.14 Å", "N2": "1 Re at 1.80 Å, 2 Mg at 2.05 Å and 1 Li at 2.09 Å", "N3": "1 Re at 1.82 Å, 2 Mg at 2.08 and 2.09 Å and 1 Li at 2.17 Å"}, "shortest_distances_of_other_pairs_Å": {"Li–Re": 3.19, "Mg–Re": 3.21, "Li–Mg": 3.24, "Mg–Mg": 3.29}, "lowest_mixture_of_other_formulas": [{"formula": "Mg4ReN5", "space_group": "P-1", "share_of_atoms": 0.625, "formation_energy_eV_per_atom": -0.832, "structure_is_from": "our own calculations"}, {"formula": "LiReN2", "space_group": "P6_3/mmc", "share_of_atoms": 0.188, "formation_energy_eV_per_atom": -0.665, "structure_is_from": "our own calculations"}, {"formula": "Li5ReN4", "space_group": "Pmmn", "share_of_atoms": 0.156, "formation_energy_eV_per_atom": -0.795, "structure_is_from": "the Materials Project"}, {"formula": "N2", "space_group": "Pa-3", "share_of_atoms": 0.031, "formation_energy_eV_per_atom": -0.016, "structure_is_from": "the Materials Project"}], "energy_above_that_mixture_meV_per_atom": -60}, "notes_on_the_results": {"notes": ["Through its 4 N, Li shares corners with 8 Mg and 4 Re. Through its 4 N, Mg shares corners with 4 Li, 4 Mg (Mg–N–Mg 104 to 113°) and 4 Re. Through its 4 N, Re shares corners with 4 Li and 8 Mg.", "The relaxed crystal is itself among the listed phases, one from Alexandria.", "No moments survive from a start with parallel spins.", "The band gap is indirect, from the zone-boundary point k = (0.5, 0, 0.5) to the zone-boundary point k = (0.5, 0.5, 0.5). The least direct gap lies at the zone-boundary point k = (0.5, 0, 0.5). Here k is in the reciprocal axes of the conventional cell."]}, "run_times": {"relaxation_and_ground_state": ["The learned potential PET-MAD, first guess at the structure, which DFT may not use (16 atoms): 12 s on 4 vCPUs (AMD EPYC).", "r²SCAN single point, 3 runs (16 atoms): from 16 s (36 k-points) to 26 s (200 k-points) on 4 vCPUs (Intel Xeon), summing to 60 s.", "r²SCAN relaxation (16 atoms, 48 k-points, 6 steps): 23 s on 4 vCPUs (Intel Xeon).", "r²SCAN single point with band energies (16 atoms, 48 k-points, bands at 82 k-points): 19 s on 16 vCPUs (Intel Xeon).", "r²SCAN single point with band energies (16 atoms, 48 k-points, bands at 32 k-points): 23 s on 4 vCPUs (Intel Xeon).", "r²SCAN+SOC single point with band energies (16 atoms, 36 k-points, bands at 12 k-points): 18 s on 16 vCPUs (Intel Xeon).", "Together these used 18 vCPU-minutes."]}}